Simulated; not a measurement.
{"material": "Cmcm ZrSi₂(021) on P6₃/mmc PtSb(10-10)", "family": "joints between two conductors", "design": {"substrate": "PtSb", "film": "ZrSi2", "fit": 1}, "method": "One abrupt interface between two stoichiometric slabs in vacuum, at 0 K, with the film strained to the substrate. Each crystal was relaxed beforehand in r²SCAN+rVV10 in VASP. The learned potential PET-MAD ranked its faces and endings, and with D3 chose the arrangement, and but for a ferromagnet set the film's thinning and inner displacements and each slab's far face, which DFT holds as they are. r²SCAN+rVV10 in our DFT code (PAW, 480 eV, dipole correction) relaxed up to 6 Å on each side of the interface, and the same atoms of each slab alone, for up to three pairs of endings. The values are those of the pair with the highest work of separation less what its two cuts cost in the potential.", "check_against_measurements": {"summary": "The works were compared with published values for 30 pairs. The 6 pairs of solid elements, whose values rest on estimated surface energies, were 0.27 J/m² off (root mean square), but the 24 of a metal on a carbide, nitride or boride, mostly measured as liquid drops and then raised by 28% (the median by which the solid metals' calculated surface energies exceed their liquids' measured surface tensions), were 1.3 J/m² too high on average, and their differences hardly beat predicting none (1.15 against 1.26 J/m²). The work functions of 41 faces, nearly all of elements, were 0.31 eV off, and 0.11 eV too low on average. Works between other compounds, and the distance, are unchecked. About a fifth of the library was added after this comparison: most of its magnets, ordered alloys and semimetals, every crystal of over 24 atoms, and those with Pr, Nd or a noble gas.", "properties": {"work of separation": {"bar": "missed, with an error in a change of 1.18 J/m², against a bar of 0.45 and 1.44 for predicting no change", "least_change_taken_as_resolved": "1.45 J/m²"}, "contact potential": {"bar": "missed, with an error in a change of 0.41 eV, against a bar of 0.30 and 0.82 for predicting no change", "least_change_taken_as_resolved": "0.45 eV"}}}, "warnings": ["Nothing tests whether the two crystals would react, or whether this interface could be grown. Other faces, endings or oxygen contents can give very different values."], "caution": "Some of these results are doubtful; see the notes after them.", "substrate": {"formula": "PtSb", "space_group": "P6_3/mmc", "lattice_lengths_A": [4.16, 4.16, 5.52], "face": "(10-10)", "cells_in_the_ending": 1, "outer_planes_before_relaxing": "Sb, Pt₂ at 1.2 Å, Sb at 2.4 Å", "bare_work_function_eV": 4.64}, "film": {"formula": "ZrSi2", "space_group": "Cmcm", "lattice_lengths_A": [3.682, 14.811, 3.664], "face": "(021)", "cells_in_the_ending": 1, "outer_planes_before_relaxing": "Si, Si at 0.3 Å, Zr₂ at 1.2 Å, Si at 2.0 Å", "bare_work_function_eV": 4.88}, "fit": "3 cells of ZrSi₂(021) on 4 of PtSb(10-10), with [3-12] along [2-42-3], in 91.9 Å² and 136 atoms; the film is strained by +0.7% and −0.1% in the plane and +0.0% along its normal", "values": {"work_of_separation_J_per_m2": 1.83, "shortest_distance_across_A": 2.31, "contact_potential_eV": 0.24}, "standard_errors": {}, "definitions": {"work_of_separation_J_per_m2": "The energy to part the interface into two relaxed slabs, with the film still strained.", "shortest_distance_across_A": "The shortest distance between an atom of the substrate and one of the film.", "contact_potential_eV": "The film's work function less the substrate's, on the bare faces that join."}, "search": ["the learned potential PET-MAD, with D3's dispersion, relaxed 32 placings, and has a work of separation of 1.93 J/m² for this one", "PtSb ends, before relaxing and in one cell of its face, in Sb, Pt₂ at 1.2 Å, Sb at 2.4 Å", "ZrSi₂ ends, before relaxing and in one cell of its face, in Si, Si at 0.3 Å, Zr₂ at 1.2 Å, Si at 2.0 Å"], "other_endings": [], "bonding": "shortest distance across 2.31 Å (Si–Pt, the film's atom first); contacts within 1.17 times their covalent radii and 0.7 Å of both atoms' shortest: Si–Pt 7.6 per nm² at 2.31–2.56 Å, Si–Sb 4.4 per nm² at 2.71–2.87 Å, Zr–Pt 5.4 per nm² at 2.81–2.99 Å, Zr–Sb 4.4 per nm² at 2.92–3.12 Å", "structure": {"cell_A": [[8.32, 5.52, 0.0], [-8.32, 5.52, 0.0], [0.0, 0.0, 40.32]], "symbols": "Sb Pt Pt Sb Sb Pt Pt Sb Sb Pt Pt Sb Sb Pt Pt Sb Sb Pt Pt Sb Sb Pt Pt Sb Sb Pt Pt Sb Sb Pt Pt Sb Sb Pt Pt Sb Sb Pt Pt Sb Sb Pt Pt Sb Sb Pt Pt Sb Sb Pt Pt Sb Sb Pt Pt Sb Sb Pt Pt Sb Sb Pt Pt Sb Si Si Zr Zr Si Si Si Si Zr Zr Si Si Si Si Zr Zr Si Si Si Si Zr Zr Si Si Si Si Zr Zr Si Si Si Si Zr Zr Si Si Si Si Zr Zr Si Si Si Si Zr Zr Si Si Si Si Zr Zr Si Si Si Si Zr Zr Si Si Si Si Zr Zr Si Si Si Si Zr Zr Si Si", "substrate_atoms": 64, "positions_from_the_learned_potential_A": [[-4.16, 6.9, 6.84], [-2.09, 5.53, 8.06], [-2.08, 8.27, 8.06], [-0.0, 9.66, 9.1], [-2.08, 6.9, 10.38], [-0.0, 5.52, 11.54], [-0.0, 8.28, 11.55], [6.24, 4.14, 12.73], [-4.16, 6.9, 13.93], [-2.11, 5.52, 15.22], [-2.06, 8.26, 15.09], [0.01, 9.57, 16.32], [-2.11, 6.68, 17.72], [-3.65, 6.03, 20.08], [-4.01, 8.34, 18.58], [6.4, 4.26, 19.67], [0.0, 1.38, 6.84], [-6.25, 5.53, 8.06], [2.08, 2.75, 8.06], [4.16, 4.14, 9.1], [-6.24, 6.9, 10.38], [-4.16, 5.52, 11.54], [4.16, 2.76, 11.55], [2.08, 4.14, 12.73], [0.0, 1.38, 13.93], [-6.23, 5.51, 15.22], [2.06, 2.74, 15.07], [4.18, 4.14, 16.27], [-6.02, 6.88, 17.55], [-7.29, 6.12, 19.8], [0.17, 2.71, 18.36], [1.76, 4.43, 19.62], [0.0, 6.9, 6.84], [2.07, 5.53, 8.06], [2.08, 8.27, 8.06], [-4.16, 4.14, 9.1], [2.08, 6.9, 10.38], [4.16, 5.52, 11.54], [-4.16, 2.76, 11.55], [2.08, 9.66, 12.73], [0.0, 6.9, 13.93], [2.06, 5.51, 15.16], [2.1, 8.27, 15.06], [-4.16, 4.11, 16.29], [2.07, 6.92, 17.51], [-0.7, 5.88, 20.03], [-0.09, 8.15, 18.57], [1.97, 9.25, 19.88], [4.16, 6.9, 6.84], [6.23, 5.53, 8.06], [-2.08, 2.75, 8.06], [-0.0, 4.14, 9.1], [6.24, 6.9, 10.38], [-0.0, 11.04, 11.54], [-0.0, 2.76, 11.55], [-2.08, 4.14, 12.73], [4.16, 6.9, 13.93], [6.28, 5.49, 15.14], [-2.11, 2.75, 15.04], [-0.01, 4.11, 16.19], [-2.02, 1.35, 17.47], [4.17, 5.6, 18.72], [-4.17, 2.84, 18.54], [-1.84, 3.45, 19.86], [0.96, 4.28, 33.48], [-2.93, 4.28, 33.01], [2.74, 2.44, 32.4], [-0.85, 2.44, 32.24], [-3.61, 2.44, 31.54], [1.15, 4.28, 31.16], [-1.06, 4.28, 30.23], [-4.5, 7.96, 29.8], [1.09, 2.44, 29.14], [-2.55, 2.44, 28.88], [3.03, 4.28, 28.21], [-0.44, 4.28, 27.87], [-2.64, 4.28, 26.91], [2.21, 2.44, 26.56], [-0.54, 2.44, 25.87], [4.15, 4.27, 25.6], [1.4, 4.28, 24.98], [-2.06, 4.29, 24.59], [-4.2, 7.93, 23.51], [0.58, 2.39, 23.27], [-2.22, 2.43, 22.63], [2.52, 4.28, 22.46], [-0.19, 4.39, 21.94], [-4.0, 4.1, 21.32], [-7.36, 6.12, 33.48], [5.39, 6.12, 33.01], [-5.58, 4.28, 32.4], [-0.85, 9.8, 32.24], [4.71, 4.28, 31.54], [-7.17, 6.12, 31.16], [7.26, 6.12, 30.23], [-4.5, 4.28, 29.8], [1.09, 9.8, 29.14], [5.77, 4.28, 28.88], [-5.29, 6.12, 28.21], [-0.44, 0.6, 27.87], [5.68, 6.12, 26.91], [-6.11, 4.28, 26.56], [-0.53, 9.8, 25.88], [-4.17, 6.14, 25.63], [-6.91, 6.1, 24.92], [6.26, 6.1, 24.59], [-4.27, 4.31, 23.65], [0.55, 9.83, 23.25], [6.1, 4.27, 22.58], [-5.83, 6.11, 22.28], [-0.26, 0.61, 21.74], [4.29, 6.12, 21.14], [0.96, 7.96, 33.48], [-2.93, 7.96, 33.01], [2.74, 6.12, 32.4], [-0.85, 6.12, 32.24], [-3.61, 6.12, 31.54], [1.15, 7.96, 31.16], [-1.06, 7.96, 30.23], [3.82, 6.12, 29.8], [1.09, 6.12, 29.14], [-2.55, 6.12, 28.88], [3.03, 7.96, 28.21], [-0.44, 7.96, 27.87], [-2.64, 7.96, 26.91], [2.21, 6.12, 26.56], [-0.54, 6.13, 25.9], [4.15, 7.96, 25.61], [1.41, 7.97, 24.98], [-2.06, 7.96, 24.57], [4.13, 6.11, 23.56], [0.59, 6.18, 23.35], [-2.22, 6.12, 22.61], [2.51, 7.95, 22.47], [-0.17, 7.78, 21.52], [-4.03, 8.15, 21.05]], "relaxed_positions_A": [[-4.16, 6.9, 6.84], [-2.09, 5.53, 8.06], [-2.08, 8.27, 8.06], [-0.0, 9.66, 9.1], [-2.08, 6.9, 10.38], [-0.0, 5.52, 11.54], [0.0, 8.28, 11.55], [6.24, 4.14, 12.73], [-4.16, 6.9, 13.93], [-2.07, 5.49, 15.24], [-2.06, 8.25, 15.06], [0.0, 9.6, 16.24], [-2.06, 6.74, 17.66], [-3.74, 6.22, 20.19], [-4.01, 8.36, 18.51], [6.36, 4.34, 19.47], [0.0, 1.38, 6.84], [-6.25, 5.53, 8.06], [2.08, 2.75, 8.06], [4.16, 4.14, 9.1], [-6.24, 6.9, 10.38], [-4.16, 5.52, 11.54], [4.16, 2.76, 11.55], [2.08, 4.14, 12.73], [0.0, 1.38, 13.93], [-6.2, 5.47, 15.2], [2.06, 2.71, 15.05], [4.17, 4.07, 16.22], [-6.02, 6.81, 17.49], [-7.17, 6.19, 19.83], [0.07, 2.62, 18.34], [2.04, 3.84, 19.64], [0.0, 6.9, 6.84], [2.07, 5.53, 8.06], [2.08, 8.27, 8.06], [-4.16, 4.14, 9.1], [2.08, 6.9, 10.38], [4.16, 5.52, 11.54], [-4.16, 2.76, 11.55], [2.08, 9.66, 12.73], [0.0, 6.9, 13.93], [2.08, 5.48, 15.18], [2.11, 8.25, 15.06], [-4.14, 4.04, 16.31], [2.0, 6.84, 17.45], [-0.72, 6.16, 20.11], [-0.06, 8.28, 18.48], [2.06, 9.29, 19.82], [4.16, 6.9, 6.84], [6.23, 5.53, 8.06], [-2.08, 2.75, 8.06], [-0.0, 4.14, 9.1], [6.24, 6.9, 10.38], [-0.0, 11.04, 11.54], [0.0, 2.76, 11.55], [-2.08, 4.14, 12.73], [4.16, 6.9, 13.93], [6.22, 5.51, 15.22], [-2.08, 2.74, 15.0], [0.0, 4.08, 16.22], [-2.07, 1.18, 17.62], [2.41, 6.42, 20.06], [-4.17, 2.62, 18.48], [-1.89, 3.71, 19.74], [0.93, 4.44, 33.51], [-2.96, 4.44, 33.05], [2.71, 2.6, 32.44], [-0.88, 2.6, 32.28], [-3.64, 2.6, 31.58], [1.11, 4.44, 31.2], [-1.09, 4.44, 30.26], [-4.53, 8.12, 29.84], [1.06, 2.6, 29.18], [-2.58, 2.6, 28.92], [3.0, 4.44, 28.25], [-0.47, 4.44, 27.91], [-2.67, 4.44, 26.95], [2.18, 2.6, 26.6], [-0.57, 2.58, 25.91], [4.11, 4.43, 25.62], [1.37, 4.44, 25.01], [-2.07, 4.44, 24.63], [-4.22, 8.13, 23.53], [0.56, 2.56, 23.26], [-2.23, 2.61, 22.64], [2.46, 4.49, 22.46], [-0.24, 4.56, 21.88], [-3.97, 4.25, 21.4], [-7.39, 6.28, 33.51], [5.36, 6.28, 33.05], [-5.61, 4.44, 32.44], [-0.88, 9.96, 32.28], [4.68, 4.44, 31.58], [-7.2, 6.28, 31.2], [7.23, 6.28, 30.26], [-4.53, 4.44, 29.84], [1.06, 9.96, 29.18], [5.74, 4.44, 28.92], [-5.32, 6.28, 28.25], [-0.47, 0.76, 27.91], [5.65, 6.28, 26.95], [-6.14, 4.44, 26.6], [-0.57, 9.96, 25.91], [-4.2, 6.3, 25.64], [-6.93, 6.27, 24.96], [6.22, 6.26, 24.6], [-4.26, 4.44, 23.7], [0.54, 9.98, 23.25], [6.07, 4.48, 22.5], [-5.84, 6.27, 22.31], [-0.23, 0.76, 21.73], [4.4, 6.34, 21.23], [0.93, 8.12, 33.51], [-2.96, 8.12, 33.05], [2.71, 6.28, 32.44], [-0.88, 6.28, 32.28], [-3.64, 6.28, 31.58], [1.11, 8.12, 31.2], [-1.09, 8.12, 30.26], [3.79, 6.28, 29.84], [1.06, 6.28, 29.18], [-2.58, 6.28, 28.92], [3.0, 8.12, 28.25], [-0.47, 8.12, 27.91], [-2.67, 8.12, 26.95], [2.18, 6.28, 26.6], [-0.58, 6.29, 25.95], [4.11, 8.11, 25.65], [1.36, 8.12, 25.02], [-2.09, 8.14, 24.59], [4.09, 6.28, 23.63], [0.53, 6.32, 23.39], [-2.27, 6.27, 22.66], [2.48, 8.09, 22.51], [-0.24, 7.95, 21.69], [-3.99, 8.37, 21.06]], "largest_force_eV_per_A": 0.067}, "notes_on_the_results": {"known_limit": "The crystals have begun to react or mix, which the values include, where atoms have lost at least half of their shortest bonds to their own crystal and are bonded to the other: 1 Sb of PtSb (from Pt to Zr).", "warnings": ["The interface has rearranged, moving an atom of Pt in PtSb by 2.4 Å. The work includes that, and another search could end elsewhere."]}, "run_times": ["structure search with the learned potential PET-MAD and D3 (136 atoms): 314 s on 16 vCPUs (AMD EPYC).", "r²SCAN+rVV10 relaxation of a slab in our DFT code, 3 runs (64 to 136 atoms): 101 to 618 s each on 16 vCPUs (AMD EPYC, Intel Xeon).", "r²SCAN+rVV10 single point of a slab in our DFT code, 3 runs (64 to 136 atoms): 38 to 280 s each on 16 vCPUs (AMD EPYC)."]}